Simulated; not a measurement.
{"formula": "LaCuO2", "space_group": "P6_3/mmc", "property": "shifts of the vibrations at Γ with pressure", "method": {"name": "harmonic modes at Γ, from force constants by perturbation theory in r²SCAN, in cells with 2% less and more volume, with the shape and atoms relaxed", "program": "The DFT code, with our own scripts for the modes and their slopes", "known_error": "In our tests on 14 insulators without moments, half of 62 measured slopes, all under 10 cm⁻¹ per GPa, were met within 0.4, and nine in ten within 1.1."}, "notes": ["A Grüneisen parameter is −d ln ν/d ln V, and a slope is that times the frequency over the bulk modulus, both at zero pressure and 0 K.", "Under 50 cm⁻¹ neither a Grüneisen parameter nor a slope counts as a value, since a small error in the forces can change them much.", "In our tests, two codes' Grüneisen parameters differed by up to 0.15 for lines above 170 cm⁻¹, and mostly by up to 0.4 for those from 90 to 150, and none under 90 was compared. For a line near 90 cm⁻¹ that pressure softens fast, they were −5.9 and −4.4.", "Polar modes are taken at their transverse frequencies.", "The remaining notes are on the crystal's structure and ground state.", "r²SCAN binds monovalent Cu in oxides too weakly against divalent Cu and the metal, by about 0.1 eV for each Cu atom in our test against measurement. So it makes Cu₂O unstable against CuO and Cu, though the real one is stable.", "r²SCAN puts Cu's and Ag's filled d levels too high, so such a compound's gap is typically 0.8 to 1.5 eV too narrow, and can close."], "structure": {"cell": {"a": 3.851, "c": 11.267}, "sites": [["La", "2a", 0, 0, 0], ["Cu", "2c", "1/3", "2/3", 0.25], ["O", "4f", "1/3", "2/3", 0.0907]], "relaxed_in": "r²SCAN", "starting_structure": "a calculated one from the Open Quantum Materials Database"}, "values": {"highest_mode_slope_cm-1_per_GPa": 7.5, "highest_mode_gruneisen_parameter": 1.13, "least_gruneisen_parameter_of_modes_from_50_cm-1": -0.1, "modes": [{"frequency_cm-1": 30, "symmetry": "E2u", "allowed_in": "neither Raman nor infrared", "gruneisen_parameter": null, "slope_cm-1_per_GPa": null, "kinetic_energy_and_motion": "La 82%, O 18%"}, {"frequency_cm-1": 108, "symmetry": "E2g", "allowed_in": "Raman", "gruneisen_parameter": -0.1, "slope_cm-1_per_GPa": -0.1, "kinetic_energy_and_motion": "Cu 98%; shifts CuO₂ groups"}, {"frequency_cm-1": 116, "symmetry": "E1u", "allowed_in": "infrared", "gruneisen_parameter": 0.8, "slope_cm-1_per_GPa": 0.8, "kinetic_energy_and_motion": "Cu 67%, La 32%"}, {"frequency_cm-1": 145, "symmetry": "B2u", "allowed_in": "neither Raman nor infrared", "gruneisen_parameter": 1.0, "slope_cm-1_per_GPa": 1.3, "kinetic_energy_and_motion": "La 98%"}, {"frequency_cm-1": 195, "symmetry": "A2u", "allowed_in": "infrared", "gruneisen_parameter": 0.92, "slope_cm-1_per_GPa": 1.7, "kinetic_energy_and_motion": "Cu 42%, La 41%, O 17%; shifts CuO₂ groups"}, {"frequency_cm-1": 195, "symmetry": "B1g", "allowed_in": "neither Raman nor infrared", "gruneisen_parameter": 1.01, "slope_cm-1_per_GPa": 1.8, "kinetic_energy_and_motion": "Cu 79%, O 21%; shifts CuO₂ groups"}, {"frequency_cm-1": 238, "symmetry": "E2u", "allowed_in": "neither Raman nor infrared", "gruneisen_parameter": 2.91, "slope_cm-1_per_GPa": 6.5, "kinetic_energy_and_motion": "O 82%, La 18%; turns CuO₂ groups"}, {"frequency_cm-1": 282, "symmetry": "E1u", "allowed_in": "infrared", "gruneisen_parameter": 1.82, "slope_cm-1_per_GPa": 4.8, "kinetic_energy_and_motion": "O 86%; bends CuO₂ groups"}, {"frequency_cm-1": 301, "symmetry": "E1g", "allowed_in": "Raman", "gruneisen_parameter": 1.66, "slope_cm-1_per_GPa": 4.7, "kinetic_energy_and_motion": "O 100%; turns CuO₂ groups"}, {"frequency_cm-1": 333, "symmetry": "E2g", "allowed_in": "Raman", "gruneisen_parameter": 1.32, "slope_cm-1_per_GPa": 4.1, "kinetic_energy_and_motion": "O 98%; bends CuO₂ groups"}, {"frequency_cm-1": 617, "symmetry": "A2u", "allowed_in": "infrared", "gruneisen_parameter": 1.34, "slope_cm-1_per_GPa": 7.7, "kinetic_energy_and_motion": "O 69%, Cu 30%; stretches Cu–O antisymmetrically"}, {"frequency_cm-1": 643, "symmetry": "B2u", "allowed_in": "neither Raman nor infrared", "gruneisen_parameter": 1.08, "slope_cm-1_per_GPa": 6.5, "kinetic_energy_and_motion": "O 98%; stretches Cu–O symmetrically"}, {"frequency_cm-1": 651, "symmetry": "A1g", "allowed_in": "Raman", "gruneisen_parameter": 1.11, "slope_cm-1_per_GPa": 6.7, "kinetic_energy_and_motion": "O 100%; stretches Cu–O symmetrically"}, {"frequency_cm-1": 709, "symmetry": "B1g", "allowed_in": "neither Raman nor infrared", "gruneisen_parameter": 1.13, "slope_cm-1_per_GPa": 7.5, "kinetic_energy_and_motion": "O 79%, Cu 21%; stretches Cu–O antisymmetrically"}], "bulk_modulus_GPa": 107, "percent_change_of_axes_for_1_percent_of_volume": {"a": 0.39, "c": 0.23}}, "measured": ["Measured on CuLaO2 (delafossite, rhombohedral, R-3m): bulk modulus 154 GPa (powder, high-pressure XRD)."], "ground_state": {"method": "r²SCAN", "program": "dft", "energy_above_hull_meV_per_atom": 19, "magnetic_order": "none"}, "notes_on_the_results": {"notes": ["A separate calculation of its harmonic spectrum, by frozen waves, found no imaginary mode at its own wavevectors."]}, "run_times": {"this_property": ["r²SCAN relaxation in a fixed cell, 5 runs (8 atoms, 400 k-points): from 12 s (1 step) to 22 s (3 steps) on 4 vCPUs (AMD EPYC), summing to 84 s.", "r²SCAN DFPT Γ-point phonons with their ground state, 3 runs (8 atoms, 147 k-points): 18 to 26 s each on 16 vCPUs (Intel Xeon), summing to 69 s.", "Together these used 24 vCPU-minutes."]}}